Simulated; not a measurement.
{"formula": "ZnTi(BO3)2", "space_group": "P2_1/c", "property": "point defect", "of": {"defect": "Zn on Ti's site"}, "method": {"name": "DD-RSH-CAM supercell at one k-point, with the atoms held where r²SCAN left them after a search in PBEsol, and corrected for its size", "program": "VASP 6.6.1, with our DFT code for the band gap and the permittivities, and pydefect 0.10.1 for the correction"}, "notes": ["Charges from +4 to −2 were calculated, in a supercell of 120 atoms whose images lie 10.5 Å apart. There, at one mean-value k-point, away from Γ, VASP relaxed 24 defect structures with PBEsol, and then, with r²SCAN, the best at each charge that the defect held. A relaxation stops, often at its first step in the second functional, once it is predicted to gain under 4 meV more in the first or 8 meV in the second, and that gain is counted. One that runs out of steps may have up to 50 meV left. The size correction (after Kumagai and Oba) uses a static permittivity of 17 to 26 by axis.", "VASP then ran DD-RSH-CAM on three of the defect's structures and on the perfect cell, with the atoms held. Those are the states that were stable in r²SCAN or might become so, and the hybrid hasn't tested any other charge. The valence-band top is the perfect cell's highest level, moved by r²SCAN's step from its k-point to the true top, and the gap of 6.0 eV is DD-RSH-CAM's by our DFT code. DD-RSH-CAM's share of exact exchange falls from 100% at short range to 23% at long range, which is the inverse of the crystal's electronic permittivity, and is half way between at 0.3 Å. Where a band edge is made of d levels whose shell isn't full, DD-RSH-CAM's gap can be far too wide: by 1 to 3 eV in the monoxides from MnO to NiO (Liu et al., 2020, J. Phys.: Condens. Matter 32, 015502). In our tests it is 0.7 eV too wide in TiO₂, whose shell is empty, and in LiCoO₂, whose cobalt has no moment, it is 6.5 eV where HSE06 gives 4.2.", "Only the nearest neighbours are listed, so longer bonds may be left out.", "The remaining notes are on the crystal's structure and ground state.", "In a wide-gap oxide of Ti, V, Nb, Ta, Mo or W, the gap in r²SCAN is typically 0 to 15% below the measured edge of absorption, by our tests."], "caution": "Some of these results are doubtful; see the notes after them.", "values": {"host_band_gap_eV": 5.96, "stable_charges": [0, -1, -2], "further_charges_may_be_stable": true, "transition_levels": [{"charges": "0/-1", "above_valence_band_eV": null, "below_conduction_band_eV": null}, {"charges": "-1/-2", "above_valence_band_eV": 2.32, "below_conduction_band_eV": 3.63}]}, "structure": {"cell": {"a": 4.433, "b": 5.65, "c": 8.614, "beta": 119.54}, "sites": [["Zn", "2a", 0, 0, 0], ["Ti", "2d", 0.5, 0, 0.5], ["B", "4e", 0.2483, 0.1294, 0.7472], ["O", "4e", 0.0642, 0.6735, 0.904], ["O", "4e", 0.2742, 0.1959, 0.9081], ["O", "4e", 0.4766, 0.5385, 0.7628]], "relaxed_in": "r²SCAN", "starting_structure": "a calculated one from the Open Quantum Materials Database"}, "ground_state": {"method": "r²SCAN", "program": "our DFT code", "energy_above_hull_meV_per_atom": 72, "magnetic_order": "none"}, "notes_on_the_results": {"notes": ["As the Fermi level rises through the gap, the defect's charge goes from 0 to −1, then −2. (0/−1) isn't settled: at a charge of 0, a further hole may well be held like the one before it, but this method can't show by how much. (−1/−2) lies 2.32 eV above the valence-band top and 3.63 eV below the conduction-band bottom. It isn't known whether the defect can turn positive.", "Counting from the valence-band top, the study from r²SCAN's energies, in HSE06's gap of 4.4 eV, has (0/−1) not settled; (−1/−2) at 1.70 eV. That puts (−1/−2) 2.68 eV below HSE06's conduction-band bottom. That study's energy at a charge of −1 isn't plain r²SCAN's, whose self-interaction tends to spread a carrier. The trapped hole's energy is taken from its orbital, as calculated in the same structure without that carrier.", "At a charge of −2, it has 6 O at 2.04 to 2.13 Å, where Ti had 6 O at 1.95 to 2.01 Å. At a charge of −1, with one unpaired electron and 75% of the atoms' spin on one O, it has 6 O at 1.98 to 2.18 Å, where Ti had 6 O at 1.95 to 2.01 Å.", "At a charge of −1, DD-RSH-CAM leaves a force of 1.3 eV/Å, net of any in the perfect cell, on an atom, so that state might gain up to some tenths of an eV by relaxing. With self-interaction taken out, the study in r²SCAN traps a hole 1.70 eV from the valence-band top, at a charge of −1. Methods can differ by half an eV or more on such a carrier, even on one structure."], "on_the_method": {"known_error": "This sort of defect wasn't checked systematically, but donors' levels deeper than 0.1 eV were 0.4 eV from measured ones on average, and anion vacancies' 0.2 eV."}}, "run_times": {"this_property": ["Our DFT code, r²SCAN DFPT permittivity and Born charges with their ground state (20 atoms, 48 k-points, further k-points of its own for the field's response): 12 s on 16 vCPUs (Intel Xeon).", "Our DFT code, RPA@r²SCAN dielectric matrix at one q-point with its ground state (20 atoms, 4 k-points, 783 empty bands, 150 eV screening cutoff): 29 s on 16 vCPUs (Intel Xeon).", "Our DFT code, DD-RSH-CAM single point (20 atoms, 36 k-points): 38 s on 16 vCPUs (Intel Xeon).", "Our DFT code, DD-RSH-CAM's screened stand-in single point with band energies (20 atoms, 36 k-points, bands at 5 k-points): 97 s on 16 vCPUs (Intel Xeon).", "Our DFT code, r²SCAN single point (20 atoms, 48 k-points): 5 s on 4 vCPUs (AMD EPYC).", "Our DFT code, HSE06 single point with band energies (20 atoms, 36 k-points, bands at 5 k-points): 2.6 min on 16 vCPUs (Intel Xeon).", "Our DFT code, r²SCAN single point with band energies (20 atoms, 96 k-points, bands at 4 k-points): 15 s on 4 vCPUs (Intel Xeon).", "Our DFT code, r²SCAN DFPT Γ-point phonons, permittivity and Born charges with their ground state (20 atoms, 48 k-points, further k-points of its own for the field's response): 46 s on 16 vCPUs (Intel Xeon).", "pydefect, finite-size charge corrections, 38 runs: 2 to 9 s each on 4 vCPUs (AMD EPYC), summing to 1.9 min.", "Its runs, timed or not, include those on the perfect crystal, and the semilocal search for the defect's structures."]}}